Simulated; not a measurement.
{"formula": "CoIrPd", "space_group": "I4mm", "property": "magnetic ground state among collinear orders", "method": {"name": "r²SCAN", "program": "dft", "known_error": "On metals of V to Ni other than oxides and halides in our tests, it told rightly whether a magnet has a net moment or is an antiferromagnet in 82 of 96, made strong magnets' net moments 14% too large on average, and gave moments to 13 of 22 that have no magnetic order. Its competing phases and elements may have used any of our builds. Put on one zero, their energies agreed within 0.13 meV per atom in nine of ten, but about one magnetic run in fifty ended in another state."}, "notes": ["The moments are spins alone, and a site's is that within a sphere whose radius is about 0.4 of its atom's shortest bond.", "The values with spin–orbit coupling rest on a further run, with no atom moved and the spins started along c. All the others leave it out.", "Moments that are too large can reverse the polarisation's sign, as they do in iron.", "r²SCAN puts the magnetic metals Cr, Fe and Co too low in energy beside many of their compounds, so one that has been made can seem unstable, most of all where that element is among its competing phases.", "In our tests r²SCAN made most magnetic metals' net moments too large, a few by over half. A weak moment can be several times too large, and even a large one may not be real.", "The magnetic orders were compared without spin–orbit coupling, which is strong on Ir, and can change which is lowest."], "caution": "Some of these results are doubtful; see the notes after them.", "structure": {"cell": {"a": 2.707, "c": 11.126}, "sites": [["Co", "2a", 0, 0, 0], ["Ir", "2a", 0, 0, 0.3498], ["Pd", "2a", 0, 0, 0.6653]], "relaxed_in": "r²SCAN", "starting_structure": "a calculated one from the Alexandria database"}, "values": {"magnetic_order": "ferromagnetic", "kind_of_order_is_decided_in_this_method": true, "net_moment_μB_per_formula_unit": 3.31, "magnetisation_T": 0.94, "site_moments_μB": {"Co": 2.24, "Ir": 0.78, "Pd": 0.37}, "spin_polarisation_at_fermi_level_percent": -27, "with_spin_orbit": {"sizes_of_spin_moments_μB": {"Co": 2.22, "Ir": 0.71, "Pd": 0.35}, "net_spin_moment_μB_per_formula_unit": 3.19}, "without_it_on_the_same_k_points": {"sizes_of_spin_moments_μB": {"Co": 2.25, "Ir": 0.78, "Pd": 0.37}, "net_spin_moment_μB_per_formula_unit": 3.31}, "list_of_orders": [{"order": "parallel spins", "energy_meV_per_magnetic_atom": 0}, {"order": "spins opposed in none of the Co–Co pairs at 2.71 Å and half at 5.89 Å", "energy_meV_per_magnetic_atom": 26}, {"order": "spins opposed in none of the Co–Co pairs at 2.71 Å and all at 5.89 Å", "energy_meV_per_magnetic_atom": 55}, {"order": "spins opposed in half of the Co–Co pairs at 2.71 Å and 1/4 at 5.89 Å", "energy_meV_per_magnetic_atom": 117}, {"order": "spins opposed in all of the Co–Co pairs at 2.71 Å and half at 5.89 Å", "energy_meV_per_magnetic_atom": 215}]}, "ground_state": {"method": "r²SCAN", "program": "dft", "energy_above_hull_meV_per_atom": 97}, "notes_on_the_results": {"notes": ["By their coarse meshes of k-points, the list's energies can be several meV off.", "The polarisation is averaged over about 0.1 eV, and is negative since it favours the minority spin.", "This is the lowest state found from nine collinear starts. The list's distances and energies, per Co, are from rougher runs with fewer k-points, on the structure relaxed from parallel spins. With the two compared states relaxed and with the full k-points, the best other state of short period (spins opposed in none of the pairs at 2.71 Å and all at 5.89 Å) lies 52 meV per Co higher. An order that turns over less often, as with two layers up and two down, or unevenly, as with one spin in four, lies closer to parallel spins, at +25 meV per Co with the full k-points, but isn't counted as the best other state. The list leaves out further states, from +118 up."]}}